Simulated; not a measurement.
{"formula": "Ba2Pt3Sn4Ge", "space_group": "P-4m2", "property": "optical response and colour of a metal", "method": {"name": "r²SCAN", "program": "dft", "known_error": "In our tests on 21 metals, its reflectance near 633 nm missed the measured one by 4 percentage points in the median, but by 19 to 28 in copper, TiN and AuAl₂, and in an earlier test by 38 in VN."}, "notes": ["The spectrum is that of independent particles, without local fields or spin–orbit coupling. The free electrons' damping isn't calculated, but taken as 0.1 eV. The transitions between bands are smeared by 0.1 eV, and their lifetimes, which would smooth peaks and dips, are left out.", "A reflectance is a flat surface's at normal incidence, and the colour is that of its mirror reflection in daylight. They and ε are means over polarisations. The film is free-standing and has that mean ε, and the sunlight is AM1.5G. The sphere is far smaller than the wavelength, and a value for a range is a mean over photon energy.", "The lowest plasmon is taken as the first energy at which ε₁ rises through zero with an ε₂ under 2, or under 5 if that zero is sharp. The strongest peak of energy loss can lie far higher. Over 8 eV ε₁ often grazes zero, so the plasmon can be many eV wide, and another zero could have counted. Its energy hasn't been tested against measurement."], "values": {"unscreened_plasma_energy_of_free_electrons_eV": 3.52, "least_unscreened_plasma_energy_over_polarisations_eV": 2.03, "polarisation_of_plasmon_and_onset": "across c", "lowest_plasmon_eV": 11.8, "interband_onset_eV": null, "reflectance_percent": {"450 nm": 45, "550 nm": 55, "633 nm": 58, "650 nm": 58}, "permittivity_at_633_nm": {"ε1": -5.2, "ε2": 16}, "interband_ε2": {"0.5 eV": 84, "0.75 eV": 52, "1 eV": 32, "1.25 eV": 31, "1.5 eV": 26, "2 eV": 16, "3 eV": 9.4, "5 eV": 7.2}, "plasmonic_quality_−ε1/ε2_at_633_nm": 0.32, "colour_CIELAB": {"L*": 79, "a*": 0, "b*": 9, "C*": 9}, "sunlight_absorbed_by_an_opaque_piece_percent": 40, "daylight_through_a_10_nm_film_percent": 32, "width_of_hyperbolic_range_eV": 0.0, "absorption_of_a_small_sphere_in_water_um2_per_um3": {"400 to 700 nm": 22, "700 to 1350 nm": 5.1}, "mean_interband_ε2_from_800_to_2500_nm": 42}, "structure": {"cell": {"a": 4.799, "c": 10.747}, "sites": [["Ba", "2g", 0, 0.5, 0.2455], ["Pt", "1a", 0, 0, 0], ["Pt", "2g", 0, 0.5, 0.62], ["Sn", "1c", 0.5, 0.5, 0.5], ["Sn", "1d", 0, 0, 0.5], ["Sn", "2g", 0, 0.5, 0.8699], ["Ge", "1b", 0.5, 0.5, 0]], "relaxed_in": "r²SCAN", "starting_structure": "a calculated one from the Alexandria database"}, "ground_state": {"method": "r²SCAN", "program": "dft", "energy_above_hull_meV_per_atom": 40, "magnetic_order": "none"}, "notes_on_the_results": {"notes": ["The free electrons' plasma energy is 3.52 eV (4.1 across c and 2.0 along c). The plasmon is given for light polarised across c, where the crystal conducts best. With the transitions between bands, the lowest plasmon lies at 11.80 eV, where that polarisation's ε₁ rises through zero and ε₂, with the free electrons' part, is 0.91.", "For light polarised across c, the ε₂ of the transitions between bands is already over 1 at 0.3 eV, the lowest energy that is looked at, so no onset is given. A clear window, in which it stays under 1 just above the plasmon, is looked for only where the plasmon lies under 5 eV.", "At 633 nm, depending on the polarisation, it reflects 60% across c and 54% along c, a contrast of 6 points.", "The absorption of a small sphere of it in water has no strong, clear peak between 0.5 and 5 eV, but rises to 65 μm² per μm³ by 5 eV. The sphere's plasmon needs ε₁ near −3.5 and a small ε₂.", "From 2.54 eV to 4.45 eV, ε₁ is negative for one polarisation and positive for another, and that is the widest of several such stretches. But to count as hyperbolic it has to be larger in size than ε₂ in both, and no such range is 0.05 eV wide. Within that stretch it comes nearest at 2.84 eV, where ε is −3.1 + 10i across c and 2.6 + 9.3i along c."]}, "run_times": {"this_property": ["r²SCAN single point with independent-particle optics (10 atoms, 256 k-points, 128-point k-mesh for the optics, 168 bands, k·p interpolation between the k-points): 2.1 min on 4 vCPUs (AMD EPYC)."]}}